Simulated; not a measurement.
{"formula": "MgB9N", "space_group": "R-3m", "property": "point defect", "of": {"defect": "Mg vacancy"}, "method": {"name": "r²SCAN supercell at one k-point, searched from several starting structures in PBEsol, corrected for its size, and set against HSE06's band edges", "program": "VASP 6.6.1, with our DFT code for the band edges and the permittivity, and pydefect 0.10.1 for the correction", "known_error": "This sort of defect wasn't checked systematically, but donors' levels deeper than 0.1 eV were 0.4 eV from measured ones on average, and anion vacancies' 0.6 eV; formation energies were 0.5 eV off for Schottky and Frenkel pairs, nearly all in halides, and a like calculation of neutral oxygen vacancies was 0.8 eV off."}, "notes": ["Charges from +2 to −2 were calculated, in a supercell of 88 atoms whose images lie 9.2 Å apart. There, at one mean-value k-point, away from Γ, VASP relaxed 13 defect structures with PBEsol, and then, with r²SCAN, the best at each charge that the defect held. A relaxation stops, often at its first step in the second functional, once it is predicted to gain under 4 meV more in the first or 8 meV in the second, and that gain is counted. One that runs out of steps may have up to 50 meV left. The size correction (after Kumagai and Oba) uses a static permittivity of 9.3 to 17.5 by axis.", "The remaining notes are on the crystal's structure and ground state.", "The gap in r²SCAN is typically 20 to 30% too narrow, by our tests."], "caution": "Some of these results are doubtful; see the notes after them.", "values": {"host_band_gap_eV": 2.37, "stable_charges": [0, -1, -2], "further_charges_may_be_stable": true, "transition_levels": [{"charges": "0/-1", "above_valence_band_eV": null, "below_conduction_band_eV": null}, {"charges": "-1/-2", "above_valence_band_eV": 1.06, "below_conduction_band_eV": 1.31}], "formation_energy_with_fermi_level_at_valence_band_top_eV": {"0": null, "-1": 1.7, "-2": 2.76}, "formation_energy_with_fermi_level_in_mid_gap_eV": 0.39, "growth_for_these_energies": {"favours_the_defect": "most", "chemical_potentials_from_elements_at_0_K_eV": {"Mg": -2.03}, "in_equilibrium_with": ["elemental B", "solid BN from the Materials Project"]}, "opposite_growth": {"chemical_potentials_from_elements_at_0_K_eV": {"Mg": -0.05}, "in_equilibrium_with": ["solid BN from the Materials Project", "solid MgB₂ from the Materials Project"], "adds_to_formation_energy_eV": 1.98}, "unpaired_electrons": {"-1": 1, "-2": 0}, "capture_of_a_carrier": {"charge_before": -1, "captures": "electron", "zero_phonon_line_eV": 1.31, "relaxation_energy_eV": 0.17, "mean_phonon_energy_meV": 102, "huang_rhys_factor": 1.7, "classical_barrier_to_nonradiative_capture_eV": 1.88, "emission_peak_if_radiative_eV": 1.13, "emission_width_at_300_K_eV": 0.32}}, "structure": {"cell": {"a": 5.478, "c": 19.987}, "sites": [["Mg", "6c", 0, 0, 0.1959], ["B", "18h", 0.1059, 0.8941, 0.5362], ["B", "18h", 0.1078, 0.8922, 0.0676], ["B", "18h", 0.1562, 0.8438, 0.6827], ["N", "6c", 0, 0, 0.3004]], "relaxed_in": "r²SCAN", "starting_structure": "a measured one from the Crystallography Open Database"}, "ground_state": {"method": "r²SCAN", "program": "our DFT code", "energy_above_hull_meV_per_atom": 0, "magnetic_order": "none"}, "notes_on_the_results": {"notes": ["Aligned by the mean electrostatic potential, HSE06's valence-band top lies 0.42 eV below r²SCAN's, and its conduction-band bottom 0.06 eV above r²SCAN's, whose gap is 1.89 eV with the supercell's settings. Unless it is said below, a deep level stays put while those edges move, so its depth changes by that edge's shift.", "The level (0/−1) isn't given: a further hole may well be held like the one before it, but this method can't show how deeply. It isn't known whether the defect can turn positive.", "At a charge of −1, with one unpaired electron and 46% of the atoms' spin on one N, its nearest N (at first 2.09 Å away) moves about 0.2 Å outwards, and its 3 nearest B (at first 2.52 Å away) move by under 0.05 Å on average. At a charge of −2, its nearest N (at first 2.09 Å away) moves about 0.1 Å outwards, and its 3 nearest B (at first 2.52 Å away) move by under 0.05 Å on average.", "At a charge of −1 the defect can capture an electron from the conduction-band bottom, which frees 1.31 eV. The atoms then move, by 0.4 amu^½ Å in mass-weighted distance, and give 0.17 eV to phonons, so the emission peaks at 1.13 eV. Of that relaxation, 0.08 eV is the correction for the cell's size, mostly for the ions' polarisation beyond it. The motion and its forces are only those within the cell. By the forces that set off that motion, the phonons' mean energy is 102 meV, and so the Huang–Rhys factor is 1.7. That makes the band 0.31 eV wide at half its height in the cold, and 0.32 eV at 300 K. The two states' parabolas cross 1.9 eV up, which is the classical barrier to capture without light. Any error in HSE06's gap passes into these energies. Stiff modes rule the phonons' mean energy, so the Huang–Rhys factor is a lower bound. In our tests in GaN, this method's emission peaks were 0.15 to 0.9 eV too low.", "These further numbers aren't settled. By r²SCAN's own states, at 0, −1 and −2, (0/−1) lies 0.74 eV inside the valence band. A carrier in a wide orbital is counted from its band edge there, and moves with it from r²SCAN to HSE06. The energy of so spread a hole depends on the cell. At its one k-point, the perfect crystal's highest filled level lies 0.46 eV below the valence-band top.", "These numbers aren't settled, and are only for information. With the Fermi level at the valence-band top, the formation energy came out at 1.63 eV or less at a charge of 0. A bound isn't a run's energy, but that of the next charge with a weakly bound carrier added.", "N₂ is taken as no richer than at 1000 K and 1 bar, and all else is at 0 K. With the Fermi level less than 0.99 eV below the conduction-band bottom its energy is below zero, so it would form until it had pushed the Fermi level back."]}, "run_times": {"this_property": ["Our DFT code, r²SCAN single point (22 atoms, 108 k-points): 7 s on 4 vCPUs (Intel Xeon 6975P-C).", "Our DFT code, HSE06 single point with band energies (22 atoms, 108 k-points, bands at 3 k-points): 1.8 min on 16 vCPUs (Intel Xeon).", "Our DFT code, r²SCAN single point with band energies (22 atoms, 128 k-points, bands at 4 k-points): 5 s on 4 vCPUs (Intel Xeon 6975P-C).", "Our DFT code, r²SCAN DFPT Γ-point phonons, permittivity and Born charges with their ground state (22 atoms, 108 k-points, 108-point k-mesh for the density and further k-points of its own for the field's response): 21 s on 16 vCPUs (AMD EPYC).", "pydefect, finite-size charge corrections, 14 runs: 2 to 3 s each on 4 vCPUs (AMD EPYC), summing to 30 s.", "Its runs, timed or not, include those on the perfect crystal, and any on an element, but not those behind its hull of competing phases."]}}